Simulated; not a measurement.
{"formula": "NaAgZn2F6", "space_group": "C2/c", "property": "band gap", "method": {"name": "HSE06, without phonons or spin–orbit coupling, but for the values that name the coupling", "program": "dft"}, "notes": ["HSE06's band edges were sought on its k-mesh, at points where the ground state's bands lie at or near their edges, and where its own levels pointed to a narrower gap. So a place that symmetry doesn't fix is usually taken from those bands, and is only rough.", "Coordinates of k are in the reciprocal axes of the conventional cell."], "values": {"band_gap_eV": 4.26, "gap_type": "indirect", "valence_top_at": "near k = (0.71, 0, 0.42)", "conduction_bottom_at": "Γ", "least_direct_gap_eV": 4.29, "least_direct_gap_at": "Γ", "band_gap_with_spin_orbit_eV": 4.16}, "structure": {"cell": {"a": 11.014, "b": 8.699, "c": 5.517, "beta": 95.06}, "sites": [["Na", "4e", 0, 0.0898, 0.25], ["Ag", "4e", 0, 0.6598, 0.25], ["Zn", "8f", 0.2456, 0.3917, 0.1763], ["F", "8f", 0.1093, 0.1117, 0.6104], ["F", "8f", 0.1501, 0.4709, 0.4489], ["F", "8f", 0.1539, 0.2041, 0.093]], "relaxed_in": "r²SCAN", "starting_structure": "a calculated one from the Alexandria database"}, "ground_state": {"method": "r²SCAN", "program": "dft", "energy_above_hull_meV_per_atom": 61, "band_gap_eV": 2.66, "magnetic_order": "none"}, "notes_on_the_results": {"notes": ["The gap with spin–orbit coupling is HSE06's, less the 0.10 eV that the coupling takes from the gap in r²SCAN on this structure."], "on_the_method": {"known_error": "In our tests on ten ionic halides to which it gave 4 to 6 eV, HSE06 was 1.1 to 2.6 eV narrower than the measured band gap."}}, "run_times": {"this_property": ["HSE06 single point with band energies (20 atoms, 36 k-points, bands at 5 k-points): 14 s on 16 vCPUs (AMD EPYC).", "r²SCAN+SOC single point with band energies (20 atoms, 32 k-points, with a search for the band edges over many further k-points): 18 s on 16 vCPUs (Intel Xeon).", "Together these used 8.5 vCPU-minutes.", "Of these, the runs added for a study of the band edges with spin–orbit coupling (methods run: r²SCAN+SOC) used 4.8 vCPU-minutes.", "A calculation may also rest on runs that weren't added for it."]}}